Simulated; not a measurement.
{"formula": "SrSc2S3", "space_group": "P-3m1", "property": "electric field gradients and quadrupole couplings", "method": {"name": "r²SCAN", "program": "dft", "known_error": "In our tests on 74 crystals, 83 quadrupole couplings of various elements lay typically 10% from the measured ones, and within 25% four times in five, though small ones can be far off."}, "notes": ["The gradients are for atoms at rest. Vzz is the tensor's principal value of largest size. A coupling is the size of eQVzz/h, for the isotope's tabulated quadrupole moment Q (Stone, IAEA, INDC(NDS)-0833, 2021). A site's number counts its element's sites in the structure's order."], "caution": "Some of these results are doubtful; see the notes after them.", "values": {"sites": {"Sr": {"Vzz_1e21_V_per_m2": -3.79, "asymmetry": 0.0, "isotope": "87Sr", "quadrupole_coupling_size_MHz": 27.9, "highest_NQR_line_MHz": 4.65}, "Sc": {"Vzz_1e21_V_per_m2": 0.25, "asymmetry": 0.0, "Vzz_axis": "along c", "isotope": "45Sc", "quadrupole_coupling_size_MHz": 1.35, "highest_NQR_line_MHz": 0.289}, "S1": {"Vzz_1e21_V_per_m2": -1.59, "asymmetry": 0.0, "isotope": "33S", "quadrupole_coupling_size_MHz": 2.66, "highest_NQR_line_MHz": 1.33}, "S2": {"Vzz_1e21_V_per_m2": 0.33, "asymmetry": 0.0, "isotope": "33S", "quadrupole_coupling_size_MHz": 0.548, "highest_NQR_line_MHz": 0.274}}}, "structure": {"cell": {"a": 3.847, "c": 9.536}, "sites": [["Sr", "1a", 0, 0, 0], ["Sc", "2d", "1/3", "2/3", 0.3557], ["S", "1b", 0, 0, 0.5], ["S", "2d", "1/3", "2/3", 0.8022]], "relaxed_in": "r²SCAN", "starting_structure": "a calculated one from the Open Quantum Materials Database"}, "ground_state": {"method": "r²SCAN", "program": "dft", "energy_above_hull_meV_per_atom": 67, "magnetic_order": "none"}, "notes_on_the_results": {"notes": ["At Sr, S1 and S2, a coarser mesh of k-points may change the gradient by up to a quarter, or by 0.04 × 10²¹ V/m² where it is small."]}, "run_times": {"this_property": ["r²SCAN single point with electric field gradients (6 atoms, 3,087 k-points): 8 s on 16 vCPUs (AMD EPYC).", "r²SCAN single point with electric field gradients (6 atoms, 2,023 k-points): 15 s on 4 vCPUs (AMD EPYC).", "Together these used 3.1 vCPU-minutes."]}}